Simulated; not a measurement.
{"formula": "Mg2IrZn", "space_group": "Pmmn", "property": "plasma frequency and Fermi velocity", "method": {"name": "r²SCAN", "program": "The DFT code and BoltzTraP2 26.3.1", "known_error": "In our tests on 28 metals, its plasma frequencies missed the measured ones by 13% in the median and were mostly too high, most of all in the magnets Fe and FeSn, at 1.7 and 2.6 times the measured."}, "notes": ["BoltzTraP2 interpolated the bands from 1870 irreducible k-points. The sums over the Fermi surface are at 300 K, without spin–orbit coupling. The plasma frequency is Drude's, unscreened. All electrons are taken to have one mean free path λ, which isn't calculated. Correlations that make electrons heavier are left out."], "values": {"plasma_frequency_eV": 5.14, "rms_fermi_velocity_1e5_m_per_s": 6.59, "resistivity_times_mean_free_path_1e-16_ohm_m2": 13.2, "lowest_plasma_frequency_eV": 4.53, "highest_plasma_frequency_eV": 6.09, "resistivity_times_mean_free_path_along_best_axis_1e-16_ohm_m2": 9.71, "resistivity_times_mean_free_path_along_worst_axis_1e-16_ohm_m2": 16.7}, "structure": {"origin_choice": 2, "cell": {"a": 4.506, "b": 5.613, "c": 4.946}, "sites": [["Mg", "4e", 0.25, 0.0024, 0.1759], ["Ir", "2a", 0.25, 0.25, 0.6749], ["Zn", "2b", 0.25, 0.75, 0.6376]], "relaxed_in": "r²SCAN", "starting_structure": "a calculated one from the Alexandria database"}, "ground_state": {"method": "r²SCAN", "program": "dft", "energy_above_hull_meV_per_atom": 76, "magnetic_order": "none"}, "notes_on_the_results": {"notes": ["The plasma frequency is 6.09 eV along a, 4.67 along b and 4.53 along c, with a root mean square of 5.14. On their own k-mesh, these sums have 0.36 states per eV and atom at the Fermi level.", "The resistivity times λ is 9.71 × 10⁻¹⁶ Ω m² along a, 15.6 along c and 16.7 along b, with a harmonic mean of 13.2.", "The remaining notes are on the crystal's structure and ground state.", "The crystal lies 76 meV per atom above another structure of this formula, one built by analogy with a form of Mg₂RhZn, in space group Cmcm."]}, "run_times": {"this_property": ["r²SCAN single point with band energies (8 atoms, 360 k-points, bands at 108 k-points): 8 s on 4 vCPUs (AMD EPYC).", "r²SCAN single point with band energies, 6 runs (8 atoms, 360 k-points): from 11 s (bands at 686 k-points) to 18 s (bands at 1,870 k-points) on 16 vCPUs (Intel Xeon), summing to 94 s.", "BoltzTraP2, band interpolation and Boltzmann transport, 4 runs (8 atoms, 5 bands): from 5 s (108 irreducible k-points) to 14 s (1,870 irreducible k-points) on 4 vCPUs (AMD EPYC), summing to 31 s.", "Together these used 28 vCPU-minutes."]}}